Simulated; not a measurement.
{"formula": "PdIrTe6", "space_group": "R-3", "property": "Mössbauer parameters", "of": {"nucleus": "193Ir"}, "method": {"name": "r²SCAN+rVV10", "program": "dft", "known_error": "These runs use's own PAW data, which differ from the ground state's."}, "notes": ["Spin–orbit coupling is left out, which can move the gradients at and beside Ir and Te. In our tests it moved some heavy elements' by next to nothing, and Bi's in Bi₂Se₃ by over half."], "values": {"sites": {"Ir": {"isomer_shift_mm_per_s": -0.59, "quadrupole_splitting_mm_per_s": -0.51, "Vzz_1e21_V_per_m2": -3.33, "asymmetry": 0, "Vzz_axis": "along c"}}}, "structure": {"cell": {"a": 6.596, "c": 16.089}, "sites": [["Pd", "3a", 0, 0, 0], ["Ir", "3b", 0, 0, 0.5], ["Te", "18f", 0.0082, 0.3044, 0.2507]], "relaxed_in": "r²SCAN+rVV10", "starting_structure": "a calculated one from the Alexandria database"}, "ground_state": {"method": "r²SCAN+rVV10", "program": "dft", "energy_above_hull_meV_per_atom": 87, "magnetic_order": "none"}, "notes_on_the_results": {"notes": ["The parameters are for atoms at rest. Velocities are for the γ ray of 73 keV. The splitting has the sign of eQVzz, for the ground level's tabulated quadrupole moment Q of +751 mb (Stone, IAEA, INDC(NDS)-0833, 2021).", "By Löwdin's projections in the DFT code, Ir's d orbitals hold 8.11 electrons, and dxy + dx²−y² − (dxz + dyz)/2 − dz² is −0.10, with z along the axis of Vzz. These counts move charge from anions to cations, so they compare only between sites with like neighbours, and to about 0.03 electron. A positive imbalance makes Vzz more positive, but uneven p orbitals, which aren't counted, often outweigh it.", "The isomer shift is against Ir metal, from the density at the nucleus by a straight line that is fitted to the measured shifts of 7 sites. So few sites make the known error itself unsure, and five of them are complex ions, which we calculated in salts of our own choice."]}, "run_times": {"this_property": ["r²SCAN+rVV10 single point with electric field gradients (8 atoms, 2,000 k-points): 26 s on 16 vCPUs (Intel Xeon).", "r²SCAN+rVV10 single point with electric field gradients on a coarser k-mesh as a check (8 atoms, 10×10×10 k-mesh): 46 s on 4 vCPUs (Intel Xeon).", "r²SCAN+rVV10 single point (8 atoms, 432 k-points): 10 s on 16 vCPUs (AMD EPYC).", "Together these used 13 vCPU-minutes."]}}